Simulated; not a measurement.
{"formula": "SrPd3Ga2", "space_group": "P6/mmm", "property": "orbital make-up of the electronic states", "method": {"name": "r²SCAN, with Löwdin's projections of the states", "program": "our DFT code", "known_error": "In our tests on 61 crystals, our DFT code and VASP agreed within 0.05 eV on a centre and 1 point on a share nine times in ten, but another choice of orbitals often changes a share by 10 to 60% of itself, and typically moves a centre by 0.1 eV, or by 0.3 for an early metal's d and 0.7 for a metal's p."}, "notes": ["Our DFT code projects the states on free atoms' orbitals, made orthogonal by Löwdin's method, and our own script averages over energy, so counts and shares are approximate.", "A shell's centre is the mean energy of the middle 80% of its filled states, over all its element's atoms, and its marks are the means around their 10% and 90% points. Its count includes its share of the bonds, so a formally empty shell has one too.", "Energies are from the Fermi level, and states are counted down to −12 eV, or −17 for Ga 4s and Ga 4p. A shell may have gaps between its marks, so its centre is a mean and needn't be a level. Weight in a distant band can pull a mark far out, and the centre too.", "Densities of states are of both spins, and are converged to about 5%, except beside narrow peaks and in dips. Those at the Fermi level are averaged over about 0.1 eV, so beside a steep edge they take in its tail.", "The rest of the states lies in shells that aren't named, such as most elements' outer s, or in no orbital, as between the atoms. Most metals' empty p shells aren't projected on, so their neighbours' counts and shares take in part of that weight.", "The empty d shell of Sr is projected on for the shares, and not for the counts.", "The d shell of Sr is wide enough to take in part of the neighbours' states, so its weight at the Fermi level can be too high."], "structure": {"cell": {"a": 5.694, "c": 3.941}, "sites": [["Sr", "1a", 0, 0, 0], ["Pd", "3g", 0.5, 0, 0.5], ["Ga", "2c", "1/3", "2/3", 0]], "relaxed_in": "r²SCAN", "starting_structure": "a calculated one from the Open Quantum Materials Database"}, "values": {"filled_shells": {"Pd 4d": {"electrons_per_atom": 9.4, "centre_eV": -3.44, "lower_mark_eV": -5.0, "upper_mark_eV": -2.1}, "Ga 4s": {"electrons_per_atom": 1.3, "centre_eV": -6.89, "lower_mark_eV": -8.8, "upper_mark_eV": -1.9}, "Ga 4p": {"electrons_per_atom": 2.3, "centre_eV": -3.22, "lower_mark_eV": -6.1, "upper_mark_eV": -0.6}}, "states_at_the_fermi_level_per_eV_per_atom": 0.19, "mean_states_per_eV_per_atom_in_ranges_from_the_fermi_level": {"−1.5 to 0 eV": 0.34, "−0.3 to 0 eV": 0.21, "0 to 0.3 eV": 0.29, "0 to 1.5 eV": 0.44}, "shares_at_the_fermi_level_percent": {"Ga 4p": 46, "Pd 4d": 27, "Sr 4d": 11, "Ga 4s": 6, "the rest": 9}, "states_at_the_fermi_level_per_eV_per_atom_of_its_element": {"Sr 4d": 0.13, "Pd 4d": 0.1, "Ga 4s": 0.034, "Ga 4p": 0.26}}, "ground_state": {"method": "r²SCAN", "program": "our DFT code", "energy_above_hull_meV_per_atom": 0, "magnetic_order": "none"}, "notes_on_the_results": {"notes": ["Within 1.5 eV of the Fermi level the density of states, per eV and atom and averaged over about 0.1 eV, is highest (0.62) at +0.65 eV. Within 1.5 eV of the Fermi level it is lowest (0.18) at −0.05 eV."]}, "run_times": {"this_property": ["Our DFT code, r²SCAN single point with density of states, 2 runs (6 atoms, 441 k-points, 2,873-point k-mesh for the density of states): 27 s each on 4 vCPUs (AMD EPYC).", "Of these, the runs added for the analysis of the shells (methods run: r²SCAN) used 1.8 vCPU-minutes.", "Of these, the runs added for the analysis of the Fermi level (methods run: r²SCAN) used 1.8 vCPU-minutes.", "A calculation may also rest on runs that weren't added for it."]}}